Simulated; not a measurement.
{"formula": "KTl2UCl8", "space_group": "P2/m", "property": "electric field gradients and quadrupole couplings", "method": {"name": "r²SCAN+rVV10", "program": "dft", "known_error": "In our tests on 74 crystals, none a known magnet or with a U, 83 quadrupole couplings lay typically 10% from the measured ones, but small ones can be far off, and in four salts with nearly degenerate d orbitals Fe's Mössbauer splittings were mostly 1.6 to 3 times too large."}, "notes": ["The gradients are for atoms at rest. Vzz is the tensor's principal value of largest size. A coupling is the size of eQVzz/h, for the isotope's tabulated quadrupole moment Q (Stone, IAEA, INDC(NDS)-0833, 2021). A site's number counts its element's sites in the structure's order.", "Spin–orbit coupling is left out, which can move the gradients at and beside Tl and U. In our tests it moved some heavy elements' by next to nothing, and Bi's in Bi₂Se₃ by over half.", "We haven't compared a gradient at Tl with measurement, so the known error doesn't cover it.", "The gradients are those of the magnetic state, whose order, uneven filling of the orbitals or slight distortion can give a site a gradient or an asymmetry that the structure's symmetry forbids. Where it makes a site's atoms differ, the largest is given. An NQR line leaves out the hyperfine field of that order, which would split it.", "The remaining notes are on the crystal's structure and ground state.", "A partly filled 5f shell has several states in r²SCAN, and a calculation can end in one that is up to 0.1 eV per atom above the lowest, with another gap and another ranking of the magnetic orders. In our tests against measurement, r²SCAN bound uranium's fluorides and chlorides too strongly, by 0.06 to 0.24 eV per atom, and most at its highest valences.", "The ground state's moments on uranium are the spins alone, without the orbital moments that spin–orbit coupling brings. The real moments on uranium, and their order, may be quite different, or they may vanish.", "r²SCAN puts the filled 5f levels of uranium too high and the empty ones too low, so the real gap may be much wider than r²SCAN's, as it was by 1.5 to 2 eV in our tests of three dioxides.", "r²SCAN+rVV10 can choose the wrong magnetic order, or give one to a crystal that really has none."], "caution": "Some of these results are doubtful; see the notes after them.", "structure": {"cell": {"a": 5.828, "b": 9.322, "c": 7.517, "beta": 106.31}, "sites": [["K", "1a", 0, 0, 0], ["Tl", "2l", 0.5, 0.2286, 0.5], ["U", "1b", 0, 0.5, 0], ["Cl", "2m", 0.5235, 0, 0.2477], ["Cl", "2n", 0.4236, 0.5, 0.199], ["Cl", "4o", 0.067, 0.3017, 0.7856]], "relaxed_in": "r²SCAN+rVV10", "starting_structure": "a calculated one from the Alexandria database"}, "values": {"sites": {"K": {"Vzz_1e21_V_per_m2": -2.29, "asymmetry": 0.21, "isotope": "39K", "quadrupole_coupling_size_MHz": 3.33, "highest_NQR_line_MHz": 1.68}, "Tl": {"Vzz_1e21_V_per_m2": 22.2, "asymmetry": 0.5}, "U": {"Vzz_1e21_V_per_m2": null}, "Cl1": {"Vzz_1e21_V_per_m2": 1.5, "asymmetry": 0.98, "isotope": "35Cl", "quadrupole_coupling_size_MHz": 2.96, "highest_NQR_line_MHz": 1.7}, "Cl2": {"Vzz_1e21_V_per_m2": 4.49, "asymmetry": 0.3, "Vzz_axis": "towards a neighbouring U", "isotope": "35Cl", "quadrupole_coupling_size_MHz": 8.87, "highest_NQR_line_MHz": 4.51}, "Cl3": {"Vzz_1e21_V_per_m2": 4.95, "asymmetry": 0.08, "Vzz_axis": "towards a neighbouring U", "isotope": "35Cl", "quadrupole_coupling_size_MHz": 9.78, "highest_NQR_line_MHz": 4.9}}}, "ground_state": {"method": "r²SCAN+rVV10", "program": "dft", "energy_above_hull_meV_per_atom": 65, "magnetic_order": "ferromagnetic", "kind_of_order_is_decided_in_this_method": false}, "notes_on_the_results": {"notes": ["In 10²¹ V/m², Vzz comes out as +21.2 (asymmetry 0.72) at U. That isn't given as a value, since the f shell may be partly filled, and this calculation can't be relied on for which of its orbitals are filled.", "By Löwdin's projections, Cl1's p orbital along the axis of Vzz holds 1.81 electrons, and the two across it 1.88 each on average; Cl2's p orbital along the axis of Vzz holds 1.66 electrons, and the two across it 1.78 each on average; Cl3's p orbital along the axis of Vzz holds 1.68 electrons, and the two across it 1.81 each on average. These counts move charge from anions to cations, so they compare only between sites with like neighbours, and to about 0.03 electron. In our tests an imbalance of under 0.2 electron followed the gradient poorly.", "Where the asymmetry is near 1, Vzz's sign and axis say little.", "The remaining notes are on the crystal's structure and ground state.", "The crystal's relaxation moved far from the starting structure.", "The crystal's strongest bonds, judged by their lengths, formed layers before its relaxation, and now form a three-dimensional network.", "The magnetic order is undecided, since the lowest states are too close to rank with confidence.", "The gap depends on the order: in r²SCAN+rVV10 and on the same k-points, another state, with opposed spins and no net moment, has a gap that is 0.05 eV wider."]}, "run_times": {"this_property": ["r²SCAN+rVV10 single point with electric field gradients (12 atoms, 96 k-points, spin-polarised): 57 s on 16 vCPUs (Intel Xeon).", "r²SCAN+rVV10 single point (12 atoms, 96 k-points, spin-polarised): 56 s on 16 vCPUs (Intel Xeon).", "Together these used 30 vCPU-minutes."]}}